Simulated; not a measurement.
{"formula": "VNi12As3", "space_group": "P4/mmm", "property": "relaxed structure and formation energy", "method": {"name": "r²SCAN", "program": "dft", "known_error": "On magnetic metals in our tests, it missed measured formation enthalpies by 0.08 eV per atom and volumes by 2% on average. Its competing phases and elements may have used any of our builds. Put on one zero, their energies agreed within 0.13 meV per atom in nine of ten, but about one magnetic run in fifty ended in another state."}, "notes": ["A learned potential took the relaxation's first steps, and DFT finished it. No distortion of lower symmetry was looked for, except any that an order of spins or orbitals brings, so the crystal may be unstable against one.", "The hull is built from a list of measured and predicted phases of these elements, in the same method. Most of those were relaxed by a learned potential and then loosely by DFT, which in a few left the potential's cell as it was.", "In our tests the cohesive energies of 22 transition metals missed by 0.4 eV per atom on average, and a compound carries its elements' errors in proportion.", "The states at the Fermi level are averaged over about 0.1 eV.", "A label such as Ni1 counts that element's sites, in the structure's order.", "The formation energy is relative to bcc V, ferromagnetic fcc Ni and black As (not its usual form).", "Our list of phases has no other structure of this formula, so none was compared."], "caution": "Some of these results are doubtful; see the notes after them.", "structure": {"cell": {"a": 3.54, "c": 14.28}, "sites": [["V", "1a", 0, 0, 0], ["Ni", "1c", 0.5, 0.5, 0], ["Ni", "1d", 0.5, 0.5, 0.5], ["Ni", "2h", 0.5, 0.5, 0.2481], ["Ni", "4i", 0, 0.5, 0.12], ["Ni", "4i", 0, 0.5, 0.3739], ["As", "1b", 0, 0, 0.5], ["As", "2g", 0, 0, 0.2493]], "relaxed_in": "r²SCAN", "before_relaxation": {"source": "a calculated one from the Alexandria database", "space_group": "P4/mmm", "cell": {"a": 3.579, "c": 14.402}, "sites": [["V", "1a", 0, 0, 0], ["Ni", "1c", 0.5, 0.5, 0], ["Ni", "1d", 0.5, 0.5, 0.5], ["Ni", "2h", 0.5, 0.5, 0.2488], ["Ni", "4i", 0, 0.5, 0.1205], ["Ni", "4i", 0, 0.5, 0.3746], ["As", "1b", 0, 0, 0.5], ["As", "2g", 0, 0, 0.2503]]}}, "values": {"formation_energy_eV_per_atom": -0.136, "energy_above_hull_meV_per_atom": 63, "cohesive_energy_eV_per_atom": 4.46, "band_gap_eV": 0.0, "states_at_fermi_level_per_eV_per_atom": 0.7, "unenhanced_sommerfeld_coefficient_mJ_per_K2_per_mol_of_atoms": 1.65, "density_g_per_cm3": 9.1, "volume_Å3_per_atom": 11.18, "magnetic_order": "ferromagnetic", "kind_of_order_is_decided_in_this_method": false, "net_moment_μB_per_formula_unit": 3.35, "dimensions_of_bonding": 3, "is_polar": false, "nearest_neighbours_Å": {"Ni–Ni": 2.46, "V–Ni": 2.46, "Ni–As": 2.5}, "neighbours": {"V": "12 Ni (8 at 2.46 and 4 at 2.50 Å) [cuboctahedron]", "Ni1": "8 Ni at 2.46 Å and 4 V at 2.50 Å [cuboctahedron]", "Ni2, Ni3 and Ni5": "4 As at 2.50 to 2.53 Å and 8 Ni at 2.50 to 2.54 Å", "Ni4": "2 V at 2.46 Å, 8 Ni (2 at 2.46, 4 at 2.50 and 2 at 2.54 Å) and 2 As at 2.56 Å", "As1 and As2": "12 Ni at 2.50 to 2.56 Å [AsNi₁₂ cuboctahedron]"}, "shortest_distances_of_other_pairs_Å": {"V–V": 3.54}, "lowest_mixture_of_other_formulas": [{"formula": "Ni12As5", "space_group": "I4/m", "share_of_atoms": 0.637, "formation_energy_eV_per_atom": -0.224, "structure_is_by_analogy": true}, {"formula": "VNi3", "space_group": "I4/mmm", "share_of_atoms": 0.25, "formation_energy_eV_per_atom": -0.223, "structure_is_from": "the Materials Project"}, {"formula": "Ni", "share_of_atoms": 0.113}], "energy_above_that_mixture_meV_per_atom": 63}, "notes_on_the_results": {"notes": ["Through their 4 As, Ni2, Ni3 and Ni5 each share edges with 12 Ni, and corners with 20 Ni (Ni–As–Ni 119 to 180°). Through its 2 As, Ni4 shares edges with 3 Ni, and corners with 16 Ni (Ni–As–Ni 59 to 179°). That count leaves out V.", "The magnetic order is undecided, since the lowest states are too close to rank with confidence. DFT often gives a metal weak moments that the real one lacks, so this one's may not be real."]}, "run_times": {"relaxation_and_ground_state": ["The learned potential PET-OMat, first guess at the structure, which DFT may not use (16 atoms): 10 s on 4 vCPUs (Intel Xeon).", "r²SCAN single point, 11 runs (16 atoms): from 22 s (256 k-points, light settings) to 87 s (256 k-points, spin-polarised, light settings) on 4 vCPUs (Intel Xeon), summing to 9.8 min.", "r²SCAN single point, 6 runs: from 30 s (16 atoms, 256 k-points, spin-polarised, light settings) to 2.0 min (32 atoms, 676 k-points, spin-polarised) on 16 vCPUs (Intel Xeon), summing to 6.8 min.", "r²SCAN relaxation, 2 runs (16 atoms, 5 steps): 49 s (256 k-points, spin-polarised) and 61 s (1,352 k-points) on 16 vCPUs (Intel Xeon).", "r²SCAN single point, 8 runs (32 atoms, 128 k-points, spin-polarised, light settings): 6.5 to 18 min each on 16 vCPUs (Intel Xeon), summing to 86 min.", "r²SCAN single point with band energies (16 atoms, 1,352 k-points, bands at 141 k-points, spin-polarised): 96 s on 16 vCPUs (Intel Xeon).", "Together these used 26 vCPU-hours."]}}